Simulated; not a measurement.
{"material": "amorphous Sb₄₂P₁₀Te₃₀Se₁₈", "family": "selector and phase-change alloys", "design": {"base": "Sb", "second": "Te", "second_percent": 30, "third": "Se", "third_percent": 18, "fourth": "P", "fourth_percent": 10}, "nominal_atomic_percent": {"P": 10.0, "Sb": 42.0, "Se": 18.0, "Te": 30.0}, "method": "A learned potential (a NEP) cooled 6 melts of about 100 atoms (starting temperature 1200 K) at 0.7 to 2.1 K/ps, under 0.3 GPa, and another, PET-MAD, annealed them. r²SCAN+rVV10 then relaxed each glass's atoms and volume at 0 K. The melts were cooled under a load, which was chosen to bring six trial glasses near their measured densities. So fast a quench leaves more disorder than a real glass has, and the composition may really crystallise or unmix. The cells were relaxed in r²SCAN+rVV10 at one k-point, without spin, first by VASP and then more tightly by our DFT code, which moved a cell's atoms by up to 0.58 Å. The density, the neighbours, the spectrum and HSE06's levels are our DFT code's, of the cells as it left them. The moduli, the formation energy and any dielectric constant are VASP's, of the cells as VASP had left them. A cell counts as relaxed if no force is over 0.15 eV/Å. A learned potential proposes how the ions follow a strain or a field, and directions in which it slides are pinned. That can leave one cell's modulus a fifth too high. The moduli are Voigt's averages, an upper bound. Neighbours are counted within 0.4 Å of the sum of their covalent radii but not across four-membered rings, and their means are over the atoms. The mean bond length averages each kind of bond's median. The formation energy is from the elements' crystals and molecules, whose runs had their own cutoff and k-meshes, with no correction. The electrons' responses are plain r²SCAN's. The spectrum is our DFT code's, of independent electrons on a 2×2×2 mesh, with the empty bands raised by HSE06's shift. Tauc's line is fitted where α is 100,000 to 400,000 per cm. The index is at 1550 nm, from that spectrum alone. The index leaves out the defects' absorption, below the Tauc gap or under 0.25 eV in r²SCAN. From that cut up to the foot of the range of Tauc's fit, or to 0.2 eV above the cut if that is higher, ε₂ is capped by a curve of Tauc's form, (1 − cut/E)², which is scaled to meet the spectrum there, so that ε₂ falls to zero with no step. That shape is a choice. The index's standard error holds the cut and the cap still. A nearly gapless cell's index can be a fifth from the others'. In plain r²SCAN the mean gap of the cells is 0.47 eV at Γ, but 0.26 eV on the spectrum's mesh, so a gap at Γ can overstate a cell's band gap.", "check_against_measurements": {"summary": "Against measurements on chalcogenide films and glasses, this method's mean error, and its root-mean-square error in a change, were: density 3% low and 4% (32 cases, and 1 with no value); Young's modulus 14% low and 20% (32 cases); index 7% high and 11% (18 cases); dielectric constant κ 4% high and 24% (8 cases, and 2 with no value); Tauc gap 22% low and 29% (27 cases). Over amorphous materials of all sorts, they were 1% high and 2% for 50 bond lengths, and 1% high and 13% for 53 coordination numbers. Between like materials the Tauc gap did no better than predicting no change. There were too few cases to judge dielectric constant κ. No formation energy or thermal conductivity was compared. The check didn't have the cap on the spectrum, or our DFT code's relaxation, spectra and levels, so the errors with those are untested.", "properties": {"density": {"bar": "met", "least_change_taken_as_resolved": "10%"}, "Young's modulus": {"bar": "missed, with an error in a change of 20%, against a bar of 13% and 44% for predicting no change", "least_change_taken_as_resolved": "22%"}, "refractive index": {"bar": "missed, with an error in a change of 11%, against a bar of 3.5% and 22% for predicting no change", "least_change_taken_as_resolved": "13%"}, "mean bond length": {"bar": "missed, with an error in a change of 2.7% among films, against a bar of 2% and 22% for predicting no change", "least_change_taken_as_resolved": "4%"}, "mean coordination number": {"bar": "missed, with an error in a change of 13% (15% among films), against a bar of 10% and 69% for predicting no change", "least_change_taken_as_resolved": "17%"}}, "failed": {"Tauc gap, between like materials": "an error in a change of 29%, against a bar of 9% and 24% for predicting no change"}}, "caution": "Some of these results are doubtful; see the notes after them.", "density_g_per_cm3": {"mean": 5.525, "standard_error": 0.035, "cells": 5}, "youngs_modulus_gpa": null, "refractive_index": {"mean": 4.667, "standard_error": 0.138, "cells": 5}, "tauc_gap_ev": {"mean": 0.671, "standard_error": 0.064, "cells": 5}, "mean_coordination": {"mean": 2.648, "standard_error": 0.029, "cells": 5}, "mean_bond_length_angstrom": {"mean": 2.742, "standard_error": 0.004, "cells": 5}, "formation_energy_ev_per_atom": {"mean": -0.017, "standard_error": 0.004, "cells": 5}, "reuss_lower_bound_on_youngs_modulus_gpa": null, "neighbours": {"P": {"P": {"number": 1.92, "median_distance_angstrom": 2.237}, "Sb": {"number": 0.96, "median_distance_angstrom": 2.606}, "Se": {"number": 0.16, "median_distance_angstrom": 2.291}, "Te": {"number": 0.08, "median_distance_angstrom": 2.533}}, "Sb": {"P": {"number": 0.229, "median_distance_angstrom": 2.606}, "Sb": {"number": 0.638, "median_distance_angstrom": 2.942}, "Se": {"number": 0.876, "median_distance_angstrom": 2.647}, "Te": {"number": 1.414, "median_distance_angstrom": 2.871}}, "Se": {"P": {"number": 0.089, "median_distance_angstrom": 2.291}, "Sb": {"number": 2.044, "median_distance_angstrom": 2.647}}, "Te": {"P": {"number": 0.027, "median_distance_angstrom": 2.533}, "Sb": {"number": 1.98, "median_distance_angstrom": 2.871}, "Te": {"number": 0.08, "median_distance_angstrom": 2.92}}}, "spectrum": {"note": "Near and below the gap it includes the defect states that so fast a quench leaves. There one cell's transition can dominate, and so coarse a mesh can exaggerate it.", "photon_energy_ev": [0.2, 0.7, 1.2, 1.7, 2.2, 2.7, 3.2, 3.7], "epsilon_2": [0.0, 3.293, 8.48, 15.2, 19.104, 19.685, 17.93, 15.218]}, "each_cells_hse06_gap_between_levels_at_gamma_ev": [0.525, 0.61, 0.57, 0.748, 0.796], "hse06_shift_of_the_spectrum_ev": 0.264, "each_cells_refractive_index": [4.468, 4.549, 4.497, 5.176, 4.607], "notes_on_the_results": {"why_null": "Values of youngs_modulus_gpa and reuss_lower_bound_on_youngs_modulus_gpa that aren't known to be sound are left out.", "remarks": ["1 of the 6 melts showed Bragg peaks at first, and ended amorphous only when cooled again, faster.", "1 of the 6 melts ended with crystallites or stacked layers, and is left out.", "Cell 1 gave no response to a field. As VASP had left it, its ε∞ was very uneven or far too large, as a level in the gap can make it, and is left out.", "Cell 2 gave no response to a field. As VASP had left it, its gap in r²SCAN is under 0.25 eV on the spectrum's finer mesh, which is too narrow for a finite field, and its response is left out.", "Cell 3 gave no response to a field. As VASP had left it, its gap in r²SCAN is under 0.25 eV, which is too narrow for a finite field.", "Cell 4 gave no response to a field. As VASP had left it, its Born charges missed their sum rule by over 0.1 e an atom, as a stalled run's can, and it is left out.", "HSE06's highest filled and lowest empty levels at Γ may be a defect's.", "HSE06's shift is how much further apart it puts the six levels on each side of the gap, on average, than r²SCAN does.", "Tauc's line is fitted to the cells' mean r²SCAN spectrum of independent electrons, raised by HSE06's shift, where α is 100,000 to 400,000 cm⁻¹.", "The cells that have a spectrum have a mean density of 5.525 g/cm³.", "These cells' mean spectrum absorbs at the index's wavelength (α is about 30,000 cm⁻¹, before any cap), so that figure is the real part.", "The index depends on the place and the shape of its cut. With a linear ramp from 0.2 eV below the cut to 0.2 eV above it, in place of the cap, it would be 4.714."]}, "run_times": ["melt and quench on a learned NEP in LAMMPS, and an anneal on PET-MAD-S 1.6, 6 runs (100 atoms): 698 to 1,430 s each on 4 vCPUs (AMD EPYC, Intel Xeon).", "r²SCAN+rVV10 relaxation in our DFT code, 5 runs (100 atoms): 108 to 324 s each on 8 vCPUs (AMD EPYC, Intel Xeon).", "r²SCAN optical spectrum and HSE06 levels in our DFT code, 5 runs (100 atoms): 116 to 131 s each on 16 vCPUs (AMD EPYC)."]}